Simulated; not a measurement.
{"formula": "V6Ni16Si7", "space_group": "Fm-3m", "property": "surface energy and work function", "of": {"face": "(1 0 0)", "termination": "half a plane of Si, with V at 0.57 Å beneath it as cut"}, "method": {"name": "r²SCAN on a slab", "program": "dft", "known_error": "In our r²SCAN tests on four faces of Fe and Ni, work functions were 0.25 to 1.0 eV too low, and Fe's mean surface energy matched measurement; other magnets' are untested."}, "notes": ["The slab was started in the crystal's magnetic order, and no other was tried at the face.", "The surface stress is rough: in our test on one face of a metal, it went from 0.8 to 1.9 N/m with the mesh and the thickness.", "The moments are sizes, for each element's outermost atoms, however deep those lie. Each is within a sphere whose radius is about 0.4 of its atom's shortest bond, so a change in that bond at the face changes the value by that alone.", "The cut leaves half of one plane on each side, and a face that ends in a whole plane can have very different values.", "The cut breaks 26.5 Ni–Ni (2.50 to 2.56 Å), 26.5 Ni–Si (2.24 to 2.44 Å), 13.2 V–Ni (2.73 Å) and 13.2 V–Si (2.81 Å) bonds per nm², for the two new faces together.", "The slab is bare and stoichiometric. A learned potential (PET-OMat) chose its cut and starting positions, from which r²SCAN relaxed it. A reconstruction may have been missed, and no other thickness was tried.", "The remaining notes are on the crystal's structure and ground state.", "r²SCAN can give a metal moments that are too large, or that the real one lacks, and can choose the wrong order."], "caution": "The crystal's structure or ground state is in some doubt; see the notes after the results.", "values": {"surface_energy_J_per_m2": 2.42, "work_function_eV": 4.91, "tensile_surface_stress_averaged_over_directions_N_per_m": 1.9, "outer_atoms_move_out_from_slab_middle_A": {"Si": -0.34}, "moment_within_spheres_of_topmost_atoms_μB": {"V": 1.08}, "their_moment_within_spheres_in_the_crystal_μB": {"V": 1.62}}, "structure": {"cell": {"a": 10.997}, "sites": [["V", "24e", 0.303, 0, 0], ["Ni", "32f", 0.117, 0.117, 0.117], ["Ni", "32f", 0.3324, 0.3324, 0.3324], ["Si", "4a", 0, 0, 0], ["Si", "24d", 0, 0.25, 0.25]], "relaxed_in": "r²SCAN", "starting_structure": "a calculated one from the Materials Project", "slab": {"atoms": 58, "thickness_A": 11.0, "surface_cell": {"a": 7.77, "b": 7.77, "gamma": 90.1}}}, "ground_state": {"method": "r²SCAN", "program": "dft", "energy_above_hull_meV_per_atom": 0, "magnetic_order": "ferrimagnetic"}, "notes_on_the_results": {"notes": ["Another cut of this face gives 2.52 J/m², as the mean of its two sides.", "The remaining notes are on the crystal's structure and ground state.", "A non-collinear magnetic order, of which none was calculated, is likely to be lower.", "In its magnetic order, a distortion shifts atoms by up to 0.02 Å, which is averaged out in the structure that is given."]}, "run_times": {"this_property": ["The learned potential PET-OMat, first guess at the structure, which DFT may not use (29 atoms): 15 s on 4 vCPUs (AMD EPYC).", "The learned potential PET-OMat, screening and relaxations of candidate slabs, 3 runs (at most 96 atoms): from 58 s (1 face) to 73 s (3 faces) on 16 vCPUs (Intel Xeon), summing to 3.2 min.", "r²SCAN relaxation in a fixed cell, 4 runs (spin-polarised, cell with vacuum): from 3.4 min (58 atoms, 25 k-points, 5 steps) to 13 min (87 atoms, 20 k-points, 8 steps) on 16 vCPUs (AMD EPYC), summing to 27 min.", "r²SCAN single point, 7 runs (spin-polarised): from 2.0 min (29 atoms, 588 k-points) to 4.4 min (58 atoms, 49 k-points, cell with vacuum) on 16 vCPUs (AMD EPYC), summing to 22 min.", "Together these used 14 vCPU-hours.", "These runs were for 4 cuts of its faces together."]}}